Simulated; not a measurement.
{"formula": "CaIrGa6", "space_group": "P4/mmm", "property": "Mössbauer parameters", "of": {"nucleus": "193Ir"}, "method": {"name": "r²SCAN", "program": "dft", "known_error": "These runs use's own PAW data, which differ from the ground state's."}, "notes": ["Spin–orbit coupling is left out, which can move the gradients at and beside Ir. In our tests it moved some heavy elements' by next to nothing, and Bi's in Bi₂Se₃ by over half."], "caution": "Some of these results are doubtful; see the notes after them.", "structure": {"cell": {"a": 4.212, "c": 8.405}, "sites": [["Ca", "1a", 0, 0, 0], ["Ir", "1b", 0, 0, 0.5], ["Ga", "2h", 0.5, 0.5, 0.1443], ["Ga", "4i", 0, 0.5, 0.3314]], "relaxed_in": "r²SCAN", "starting_structure": "a calculated one from the Open Quantum Materials Database"}, "values": {"sites": {"Ir": {"isomer_shift_mm_per_s": 0.38, "quadrupole_splitting_mm_per_s": 0.15}}}, "ground_state": {"method": "r²SCAN", "program": "dft", "energy_above_hull_meV_per_atom": 17, "magnetic_order": "none"}, "notes_on_the_results": {"notes": ["The parameters are for atoms at rest. Velocities are for the γ ray of 73 keV. The splitting has the sign of eQVzz, for the ground level's tabulated quadrupole moment Q of +751 mb (Stone, IAEA, INDC(NDS)-0833, 2021).", "At Ir, a coarser mesh of k-points changes the quadrupole splitting by 0.08 mm/s.", "So its gradient, in 10²¹ V/m², isn't given as a value: Vzz = +0.98 along c and η = 0.", "By Löwdin's projections in the DFT code, Ir's d orbitals hold 8.21 electrons, and dxy + dx²−y² − (dxz + dyz)/2 − dz² is 0.00, with z along the axis of Vzz. These counts move charge from anions to cations, so they compare only between sites with like neighbours, and to about 0.03 electron. A positive imbalance makes Vzz more positive, but uneven p orbitals, which aren't counted, often outweigh it.", "The isomer shift is against Ir metal, from the density at the nucleus by a straight line that is fitted to the measured shifts of 7 sites. So few sites make the known error itself unsure, and five of them are complex ions, which we calculated in salts of our own choice."]}, "run_times": {"this_property": ["r²SCAN single point with electric field gradients (8 atoms, 2,700 k-points): 60 s on 4 vCPUs (Intel Xeon).", "r²SCAN single point with electric field gradients on a coarser k-mesh as a check (8 atoms, 1,210 k-points): 34 s on 4 vCPUs (Intel Xeon).", "r²SCAN single point (8 atoms, 576 k-points): 22 s on 4 vCPUs (AMD EPYC).", "Together these used 7.7 vCPU-minutes."]}}